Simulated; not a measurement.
{"formula": "FePd7", "space_group": "I4/mmm", "property": "magnetic ground state among collinear orders", "method": {"name": "r²SCAN", "program": "dft", "known_error": "On metals of V to Ni other than oxides and halides in our tests, it told rightly whether a magnet has a net moment or is an antiferromagnet in 82 of 96, made strong magnets' net moments 14% too large on average, and gave moments to 13 of 22 that have no magnetic order. Its competing phases and elements may have used one too. Put on one zero, their energies agreed within 0.13 meV per atom in nine of ten, but about one magnetic run in fifty ended in another state."}, "notes": ["The moments are spins alone, and a site's is that within a sphere whose radius is about 0.4 of its atom's shortest bond.", "A label such as Pd1 counts that element's sites, in the structure's order.", "Moments that are too large can reverse the polarisation's sign, as they do in iron.", "r²SCAN puts the magnetic metals Cr, Fe and Co too low in energy beside many of their compounds, so one that has been made can seem unstable, most of all where that element is among its competing phases.", "In our tests r²SCAN made most magnetic metals' net moments too large, a few by over half. A weak moment can be several times too large, and even a large one may not be real."], "caution": "Some of these results are doubtful; see the notes after them.", "values": {"magnetic_order": "ferromagnetic", "kind_of_order_is_decided_in_this_method": true, "net_moment_μB_per_formula_unit": 5.77, "magnetisation_T": 0.57, "site_moments_μB": {"Fe": 3.58, "Pd1": 0.42, "Pd2": 0.26, "Pd3": 0.37}, "spin_polarisation_at_fermi_level_percent": -59, "list_of_orders": [{"order": "parallel spins", "energy_meV_per_magnetic_atom": 0}, {"order": "spins opposed in none of the Fe–Fe pairs at 3.89 Å and half at 8.22 Å", "energy_meV_per_magnetic_atom": 14.2}, {"order": "spins opposed in none of the Fe–Fe pairs at 3.89 Å and all at 8.22 Å", "energy_meV_per_magnetic_atom": 37}, {"order": "spins opposed in half of the Fe–Fe pairs at 3.89 Å and half at 8.22 Å", "energy_meV_per_magnetic_atom": 140}, {"order": "spins opposed in all of the Fe–Fe pairs at 3.89 Å and half at 8.22 Å", "energy_meV_per_magnetic_atom": 179}]}, "structure": {"cell": {"a": 3.892, "c": 15.489}, "sites": [["Fe", "2a", 0, 0, 0], ["Pd", "2b", 0, 0, 0.5], ["Pd", "4e", 0, 0, 0.2511], ["Pd", "8g", 0, 0.5, 0.1205]], "relaxed_in": "r²SCAN", "starting_structure": "a calculated one from the Alexandria database"}, "ground_state": {"method": "r²SCAN", "program": "dft", "energy_above_hull_meV_per_atom": 5}, "notes_on_the_results": {"notes": ["By their coarse meshes of k-points, the list's energies can be several meV off.", "The polarisation is averaged over about 0.1 eV, and is negative since it favours the minority spin.", "This is the lowest state found from seven collinear starts. The list's distances and energies, per Fe, are from rougher runs with fewer k-points, on the structure relaxed from parallel spins. With the full k-points, and relaxed only where that promised a gain, the best other state of short period lies 47 meV per Fe higher. An order that turns over less often, as with two layers up and two down, lies closer to parallel spins, at +23 meV per Fe with the full k-points, but isn't counted as the best other state. The list leaves out the state without moments, which lies at +2576."]}}